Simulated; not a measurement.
{"formula": "Ag6Au5Sb", "space_group": "C2/m", "property": "plasma frequency and Fermi velocity", "method": {"name": "r²SCAN", "program": "The DFT code and BoltzTraP2 26.3.1", "known_error": "In our tests on 28 metals, its plasma frequencies missed the measured ones by 13% in the median and were mostly too high, most of all in the magnets Fe and FeSn, at 1.7 and 2.6 times the measured."}, "notes": ["BoltzTraP2 interpolated the bands from 5863 irreducible k-points. The sums over the Fermi surface are at 300 K, without spin–orbit coupling. The plasma frequency is Drude's, unscreened. All electrons are taken to have one mean free path λ, which isn't calculated. Correlations that make electrons heavier are left out."], "structure": {"cell": {"a": 5.119, "b": 8.829, "c": 9.713, "beta": 99.91}, "sites": [["Ag", "4i", 0.2483, 0, 0.7558], ["Ag", "8j", 0.2467, 0.1681, 0.2444], ["Au", "2a", 0, 0, 0], ["Au", "4g", 0, 0.3331, 0], ["Au", "4h", 0, 0.1668, 0.5], ["Sb", "2d", 0, 0.5, 0.5]], "relaxed_in": "r²SCAN", "starting_structure": "a calculated one from the Alexandria database"}, "values": {"plasma_frequency_eV": 5.95, "rms_fermi_velocity_1e5_m_per_s": 9.08, "resistivity_times_mean_free_path_1e-16_ohm_m2": 13.4, "lowest_plasma_frequency_eV": 5.83, "highest_plasma_frequency_eV": 6.06, "resistivity_times_mean_free_path_along_best_axis_1e-16_ohm_m2": 12.7, "resistivity_times_mean_free_path_along_worst_axis_1e-16_ohm_m2": 14.7}, "ground_state": {"method": "r²SCAN", "program": "dft", "energy_above_hull_meV_per_atom": 64, "magnetic_order": "none"}, "notes_on_the_results": {"notes": ["The plasma frequency is 6.06 eV at 14° from a, 5.95 along b and 5.83 at 14° from the normal to the ab plane, with a root mean square of 5.95. On their own k-mesh, these sums have 0.30 states per eV and atom at the Fermi level.", "The resistivity times λ is 12.7 × 10⁻¹⁶ Ω m² at 6° from a, 13.1 along b and 14.7 at 6° from the normal to the ab plane, with a harmonic mean of 13.4."]}, "run_times": {"this_property": ["r²SCAN single point with band energies, 21 runs (12 atoms, 216 k-points): from 21 s (bands at 528 k-points) to 71 s (bands at 651 k-points) on 16 vCPUs, summing to 14 min.", "BoltzTraP2, band interpolation and Boltzmann transport, 4 runs (12 atoms, 6 bands): from 12 s (278 irreducible k-points) to 28 s (2,112 irreducible k-points) on 4 vCPUs (AMD EPYC), summing to 66 s.", "BoltzTraP2, band interpolation and Boltzmann transport (12 atoms, 6 bands, 5,863 irreducible k-points): 87 s on 32 vCPUs (Intel Xeon).", "Together these used 4.6 vCPU-hours."]}}